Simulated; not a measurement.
{"formula": "HfSb", "space_group": "P2_13", "property": "phonon spectrum", "method": {"name": "harmonic phonons by finite displacements in r²SCAN", "program": "The DFT code for the forces and phonopy 4.13 for the interpolation, with our own scripts for the force constants and sums", "known_error": "In our tests on crystals that r²SCAN makes metals without moments, the entropy at 298 K was typically 2% from the measured one and at worst 13% too low (13 crystals), the highest optical frequency at Γ, without any longitudinal shift, typically 4% and at worst 14% (14), and the zone's boundary wasn't tested."}, "notes": ["The force constants are from frozen waves at 4 distinct wavevectors, on a superlattice that is at least 11 Å across.", "The electrons are smeared by 0.15 eV, which weakens any anomaly that comes from the Fermi surface.", "The sums over the modes are given whether or not the crystal survives to each temperature, and leave out anharmonicity, thermal expansion and the electrons' part.", "The k-points can move a metal's low modes far: in our tests a denser mesh raised one by half in one metal, and made a large imaginary one real in another.", "An instability that the Fermi surface causes between the calculated wavevectors could be missed, as could a weak one to a uniform strain.", "The Debye temperature is that of a Debye spectrum with the same mean frequency, and can lie far from the usual one, which rests on the sound waves.", "The dispersion's lines are in the reciprocal axes of the conventional cell, and run from Γ up to the wave that doubles the primitive cell. A point with * is interpolated, which is least sure for the lowest branches, and can make a real mode imaginary.", "The values leave out spin–orbit coupling.", "The remaining notes are on the crystal's structure and ground state.", "A real form can lie above another if it is made at high pressure or temperature. DFT can also misrank two forms, as r²SCAN puts rutile above anatase, and hcp Co above bcc."], "structure": {"cell": {"a": 5.611}, "sites": [["Hf", "4a", 0.1061, 0.1061, 0.1061], ["Sb", "4a", 0.4068, 0.4068, 0.4068]], "relaxed_in": "r²SCAN", "starting_structure": "a calculated one from the Materials Project"}, "values": {"has_imaginary_modes": false, "highest_frequency_cm-1": 194, "optical_frequencies_at_gamma_cm-1": [91, 91, 95, 95, 95, 105, 105, 105, 122, 148, 148, 148, 150, 150, 154, 163, 163, 163, 194, 194, 194], "frequencies_at_zone_boundary_cm-1": {"X": [60, 60, 66, 66, 91, 91, 103, 103, 109, 109, 118, 118, 129, 129, 143, 143, 155, 155, 167, 167, 178, 178, 193, 193], "M": [70, 70, 87, 87, 98, 98, 100, 100, 117, 117, 118, 118, 127, 127, 138, 138, 147, 147, 159, 159, 181, 181, 186, 186], "R": [100, 100, 100, 100, 103, 103, 103, 103, 112, 112, 112, 112, 127, 127, 127, 127, 152, 152, 152, 152, 180, 180, 180, 180]}, "dispersion_cm-1": {"(ζ, 0, 0)": {"ζ = 0": [0, 0, 0, 91, 91, 95, 95, 95, 105, 105, 105, 122, 148, 148, 148, 150, 150, 154, 163, 163, 163, 194, 194, 194], "ζ = 1/8*": [14, 19, 33, 88, 92, 93, 95, 96, 102, 106, 107, 123, 142, 147, 148, 149, 152, 157, 159, 165, 166, 192, 194, 194], "ζ = 1/4*": [30, 35, 63, 82, 92, 93, 94, 95, 101, 107, 110, 124, 133, 144, 145, 150, 154, 154, 161, 168, 168, 189, 193, 194], "ζ = 3/8*": [46, 50, 71, 78, 88, 93, 97, 98, 106, 109, 116, 119, 131, 139, 141, 146, 154, 155, 165, 168, 172, 184, 193, 193], "ζ = 1/2": [60, 60, 66, 66, 91, 91, 103, 103, 109, 109, 118, 118, 129, 129, 143, 143, 155, 155, 167, 167, 178, 178, 193, 193]}, "(ζ, ζ, 0)": {"ζ = 0": [0, 0, 0, 91, 91, 95, 95, 95, 105, 105, 105, 122, 148, 148, 148, 150, 150, 154, 163, 163, 163, 194, 194, 194], "ζ = 1/8*": [22, 29, 43, 88, 89, 93, 94, 98, 104, 104, 107, 123, 141, 142, 148, 149, 152, 158, 160, 164, 167, 192, 193, 194], "ζ = 1/4*": [44, 55, 78, 85, 85, 90, 96, 102, 105, 109, 110, 123, 133, 134, 143, 148, 150, 153, 163, 169, 169, 187, 190, 192], "ζ = 3/8*": [62, 73, 76, 85, 95, 96, 99, 102, 112, 114, 118, 122, 128, 129, 135, 141, 148, 149, 161, 166, 177, 183, 187, 189], "ζ = 1/2": [70, 70, 87, 87, 98, 98, 100, 100, 117, 117, 118, 118, 127, 127, 138, 138, 147, 147, 159, 159, 181, 181, 186, 186]}, "(ζ, ζ, ζ)": {"ζ = 0": [0, 0, 0, 91, 91, 95, 95, 95, 105, 105, 105, 122, 148, 148, 148, 150, 150, 154, 163, 163, 163, 194, 194, 194], "ζ = 1/8*": [30, 35, 50, 89, 89, 91, 98, 98, 103, 105, 106, 124, 141, 142, 143, 150, 151, 158, 161, 164, 168, 191, 193, 194], "ζ = 1/4*": [60, 65, 83, 88, 91, 92, 99, 101, 106, 108, 113, 123, 132, 135, 136, 144, 146, 155, 163, 167, 172, 186, 188, 189], "ζ = 3/8*": [85, 89, 90, 96, 98, 100, 101, 102, 112, 114, 116, 119, 125, 130, 133, 136, 141, 150, 158, 161, 178, 182, 183, 183], "ζ = 1/2": [100, 100, 100, 100, 103, 103, 103, 103, 112, 112, 112, 112, 127, 127, 127, 127, 152, 152, 152, 152, 180, 180, 180, 180]}}, "density_of_states": {"bin_width_cm-1": 10, "percent_of_modes": [0, 0, 0, 1, 1, 2, 3, 5, 6, 11, 10, 9, 7, 8, 10, 5, 8, 4, 8, 4]}, "mean_frequency_cm-1": 126, "mean_frequency_by_element_cm-1": {"Hf": 115, "Sb": 138}, "debye_temperature_of_the_mean_frequency_K": 243, "widest_gap_cm-1": 0, "zero_point_energy_meV_per_atom": 23.5, "vibrational_free_energy_meV_per_atom": {"50 K": 23, "100 K": 18, "200 K": -6, "298 K": -41, "600 K": -193, "1000 K": -454}, "vibrational_entropy_J_per_K_mol_atoms": {"50 K": 4.5, "100 K": 14.7, "200 K": 29.5, "298 K": 39.0, "600 K": 56.1, "1000 K": 68.8}, "isochoric_heat_capacity_J_per_K_mol_atoms": {"50 K": 9.9, "100 K": 18.9, "200 K": 23.2, "298 K": 24.1, "600 K": 24.7, "1000 K": 24.9}, "isochoric_specific_heat_at_298_K_J_per_g_K": 0.161, "mean_on_site_force_constant_N_per_m": {"Hf": 150, "Sb": 148}, "rms_displacement_along_one_axis_at_298_K_Å": {"Hf": 0.068, "Sb": 0.07}, "rms_displacement_along_one_axis_at_0_K_Å": {"Hf": 0.03, "Sb": 0.034}}, "ground_state": {"method": "r²SCAN", "program": "dft", "energy_above_hull_meV_per_atom": 12, "magnetic_order": "none"}, "notes_on_the_results": {"notes": ["The zone's boundary is listed only where a wave doubles the cell. The softest mode there has 57% of its kinetic energy on Hf and 43% on Sb, and moves the atoms mostly across the wavevector.", "The spectrum has no gap wider than 6 cm⁻¹.", "The remaining notes are on the crystal's structure and ground state.", "The crystal lies 12 meV per atom above another structure of this formula, one from the Materials Project in space group Cmcm."]}, "run_times": {"this_property": ["r²SCAN single point (8 atoms, 864 k-points): 29 s on 4 vCPUs (AMD EPYC).", "r²SCAN single point, 20 runs: from 44 s (8 atoms, 864 k-points) to 2.5 min (16 atoms, 432 k-points) on 16 vCPUs (AMD EPYC), summing to 35 min.", "phonopy, phonon spectrum and thermal properties from given force constants (8 atoms): 1 s on 4 vCPUs (Intel Xeon).", "phonopy, phonon density of states from given force constants (8 atoms): 1 s on 4 vCPUs (Intel Xeon).", "phonopy, phonon dispersion from given force constants (8 atoms): 1 s on 4 vCPUs (Intel Xeon).", "Together these used 9.4 vCPU-hours."]}}